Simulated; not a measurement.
{"material": "amorphous Hf₁₀Te₉₀ oxide", "nominal_atomic_percent": {"Hf": 3.33, "O": 66.67, "Te": 30.0}, "how_its_cells_were_made": "The learned potential PET-MAD-S 1.6 cooled 6 melts of about 100 atoms (starting temperature 2800 to 3100 K) at 61 to 67 K/ps, with its pressure corrected to DFT's, to 45% of their starting temperature, and then to 300 K in a few ps. VASP, in r²SCAN+rVV10 without spin, then relaxed each glass's atoms and volume at 0 K. Springs kept the hot anions from pairing. So fast a quench leaves more disorder than a real glass has, and the composition may really crystallise or unmix.", "cell": "Number 4 of 5. One cell's values scatter about the glass's.", "atoms_in_the_cell": {"Hf": 3, "O": 66, "Te": 30}, "structure": {"method": "A learned potential's quench, last relaxed in r²SCAN+rVV10 by our DFT code.", "cubic_cell_side_angstrom": 11.603, "positions_angstrom": {"Hf": [[5.05, 10.59, 10.11], [1.96, 11.11, 3.36], [8.38, 4.91, 1.47]], "O": [[7.12, 10.85, 6.11], [0.08, 2.3, 9.46], [4.42, 1.8, 6.02], [8.99, 3.82, 5.32], [0.07, 0.65, 3.15], [10.36, 7.9, 10.28], [0.27, 3.38, 4.0], [0.24, 8.21, 5.95], [11.33, 5.41, 5.85], [4.36, 7.79, 4.57], [1.22, 11.23, 10.22], [1.4, 6.38, 7.55], [9.78, 5.64, 0.06], [3.33, 3.49, 1.64], [10.56, 2.75, 7.16], [8.66, 0.83, 10.88], [10.26, 10.41, 0.29], [7.38, 3.97, 3.01], [1.7, 11.43, 1.34], [1.08, 8.88, 8.66], [0.85, 6.27, 11.45], [4.79, 3.4, 3.83], [9.28, 6.88, 6.03], [10.68, 7.28, 3.62], [6.73, 4.99, 8.91], [5.23, 2.52, 8.77], [3.26, 10.43, 4.96], [11.28, 4.81, 8.95], [9.35, 2.05, 3.43], [3.72, 5.39, 6.06], [11.02, 11.23, 7.63], [0.73, 8.85, 11.55], [7.05, 0.52, 3.38], [5.89, 9.74, 4.03], [6.38, 1.89, 0.92], [5.12, 7.88, 1.35], [0.74, 10.96, 5.25], [6.05, 10.65, 0.46], [6.93, 4.46, 0.13], [3.05, 8.25, 6.77], [5.23, 6.83, 7.87], [6.53, 0.15, 9.33], [1.94, 4.0, 10.8], [8.91, 2.98, 0.66], [1.25, 1.53, 6.77], [9.09, 3.44, 9.66], [7.85, 7.44, 8.5], [11.26, 1.46, 0.3], [9.22, 9.28, 6.89], [3.44, 5.85, 0.76], [7.44, 8.23, 11.17], [4.13, 0.61, 11.31], [9.35, 0.04, 5.33], [3.17, 5.65, 3.4], [6.94, 5.76, 6.24], [7.77, 2.39, 7.28], [5.66, 8.92, 9.22], [9.98, 4.93, 2.82], [2.58, 2.39, 8.85], [7.55, 6.72, 1.9], [3.9, 4.88, 8.93], [3.65, 9.33, 11.08], [3.57, 10.07, 2.3], [4.14, 11.39, 8.43], [2.88, 1.26, 3.72], [1.03, 9.19, 3.33]], "Te": [[3.79, 3.3, 9.94], [11.33, 9.75, 10.24], [7.47, 2.71, 10.97], [5.17, 0.51, 1.32], [2.47, 7.63, 8.48], [1.86, 4.84, 0.86], [6.98, 8.43, 1.34], [7.6, 7.52, 6.58], [0.8, 3.15, 7.9], [4.55, 4.75, 2.37], [11.45, 5.32, 3.84], [4.68, 9.45, 5.54], [10.9, 7.26, 0.36], [9.01, 11.12, 7.15], [1.52, 0.95, 11.5], [6.26, 7.13, 9.6], [11.08, 8.97, 4.34], [5.49, 4.91, 7.48], [10.95, 1.71, 4.49], [5.6, 0.92, 7.82], [8.95, 3.8, 7.34], [11.03, 6.87, 7.1], [1.2, 11.24, 7.05], [10.76, 3.8, 10.47], [3.31, 2.68, 4.87], [2.87, 6.69, 5.11], [3.31, 8.62, 1.15], [9.64, 0.54, 0.82], [7.64, 10.63, 4.28], [7.75, 2.74, 4.33]]}}, "density": {"method": "The volume that VASP's r²SCAN+rVV10 gave after the learned potential's quench.", "known_error": "It was 4% from the measured density (root mean square) in 45 oxide glasses and dense films.", "g_per_cm3": 5.76}, "thermal_conductivity": {"method": "Calculated by the harmonic theory of Allen and Feldman, in r²SCAN+rVV10 without spin, by our plane-wave PAW DFT code. That relaxed the cell's atoms again at its volume, to 0.003 eV/Å, and found its force constants by perturbation theory, at 500 eV and Γ. They were interpolated to 4×4×4 wavevectors, with the long-ranged forces of the Born charges. A mode's diffusivity sums its couplings to the others by the heat flux, and we gave that sum's delta function a Gaussian's standard deviation of 0.92 meV, which is four spacings of the lower half of the modes. The modes have Bose–Einstein statistics, and the structure is frozen at every temperature. Anharmonicity, the long free paths of sound waves, any electrons' heat and a film's interfaces are left out.", "known_error": "It usually reads low, and it failed its check on films. For about 55 bulk oxide glasses at room temperature, it gave a median 0.8 of the measured value, and 0.65 to 1.1 for eight in ten. About a quarter of those were measured as diffusivities, which we multiplied by our own heat capacities. For 19 oxide and nitride films the median was 0.8 too, but that range was 0.5 to 1.6, and it predicted the changes between one laboratory's films no better than assuming none. In–Zn and In–Ga–Zn oxides read 0.45 to 0.75, and no oxide of Hf or Zr could be checked. Other temperatures are nearly unchecked, and the cold values can be much lower still, as Si₃N₄'s was at 100 K.", "at_300_k_w_per_m_k": 0.447, "along_x_y_and_z_at_300_k_w_per_m_k": [0.455, 0.502, 0.384], "by_temperature_w_per_m_k": {"100 K": 0.26, "150 K": 0.332, "200 K": 0.383, "250 K": 0.42, "300 K": 0.447, "400 K": 0.482, "500 K": 0.502, "600 K": 0.514}}, "dielectric_response": {"method": "Perturbation theory in r²SCAN+rVV10 by our DFT code, on a shifted 2×2×2 mesh, with the ions' part from the harmonic modes at Γ. One soft mode can dominate that part in a cell.", "known_error": "These weren't themselves checked against measurements. In 356 oxide cells both constants were a median 2% above those of a method in VASP, whose static constant erred by about 25% against measured oxides. That one was 1.6 to 1.8 times too high for five of nine films with much La or Zr, and only 0.4 to 0.6 of the four highest measured constants, those of Nb₂O₅, SrTa₂O₆, LaLuO₃ and a bismuth borate.", "electronic_dielectric_constant": 4.48, "static_dielectric_constant": 18.9, "mean_born_charges_e": {"Hf": 5.72, "O": -2.16, "Te": 4.19}}, "notes_on_the_results": {"remarks": ["One melt gave no relaxation. The relaxation stalled."]}, "run_times": ["r²SCAN+rVV10 relaxation, perturbation theory with a field and Allen–Feldman sums in our DFT code (99 atoms): 726 s on 16 vCPUs (AMD EPYC)."]}